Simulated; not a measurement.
{"formula": "Y3MgRu2", "space_group": "P4/mmm", "property": "plasma frequency and Fermi velocity", "method": {"name": "r²SCAN", "program": "The DFT code and BoltzTraP2 26.3.1", "known_error": "In our tests on 28 metals, its plasma frequencies missed the measured ones by 13% in the median and were mostly too high, most of all in the magnets Fe and FeSn, at 1.7 and 2.6 times the measured."}, "notes": ["BoltzTraP2 interpolated the bands from 385 irreducible k-points. The sums over the Fermi surface are at 300 K, without spin–orbit coupling. The plasma frequency is Drude's, unscreened. All electrons are taken to have one mean free path λ, which isn't calculated. Correlations that make electrons heavier are left out."], "values": {"plasma_frequency_eV": 4.37, "rms_fermi_velocity_1e5_m_per_s": 5.3, "resistivity_times_mean_free_path_1e-16_ohm_m2": 14.7, "lowest_plasma_frequency_eV": 4.33, "highest_plasma_frequency_eV": 4.4, "resistivity_times_mean_free_path_along_best_axis_1e-16_ohm_m2": 14.6, "resistivity_times_mean_free_path_along_worst_axis_1e-16_ohm_m2": 14.9}, "structure": {"cell": {"a": 3.426, "c": 11.543}, "sites": [["Y", "1a", 0, 0, 0], ["Y", "2g", 0, 0, 0.2882], ["Mg", "1d", 0.5, 0.5, 0.5], ["Ru", "2h", 0.5, 0.5, 0.1527]], "relaxed_in": "r²SCAN", "starting_structure": "a calculated one, made by putting other elements into a structure from the Materials Project or the Crystallography Open Database and relaxing it with the learned potential PET-OMat"}, "ground_state": {"method": "r²SCAN", "program": "dft", "energy_above_hull_meV_per_atom": 0, "magnetic_order": "none"}, "notes_on_the_results": {"notes": ["The plasma frequency is 4.40 eV in the ab plane and 4.33 along c, with a root mean square of 4.37. On their own k-mesh, these sums have 0.59 states per eV and atom at the Fermi level.", "The resistivity times λ is 14.6 × 10⁻¹⁶ Ω m² in the ab plane and 14.9 along c, with a harmonic mean of 14.7."]}, "run_times": {"this_property": ["r²SCAN single point with band energies, 2 runs (6 atoms, 324 k-points): 13 s (bands at 70 k-points) and 14 s (bands at 162 k-points) on 4 vCPUs (AMD EPYC).", "r²SCAN single point with band energies, 3 runs (6 atoms, 324 k-points): from 8 s (bands at 385 k-points) to 11 s (bands at 320 k-points) on 16 vCPUs (AMD EPYC), summing to 28 s.", "BoltzTraP2, band interpolation and Boltzmann transport, 3 runs (6 atoms, 6 bands): from 7 s (162 irreducible k-points) to 8 s (385 irreducible k-points) on 4 vCPUs (AMD EPYC), summing to 23 s.", "Together these used 11 vCPU-minutes."]}}